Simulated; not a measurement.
{"formula": "Sr6Mg7H26", "space_group": "C2/m", "property": "spin–orbit splittings at the band edges", "method": {"name": "r²SCAN with spin–orbit coupling", "program": "dft", "known_error": "In our tests on 11 semiconductors with no atom heavier than tellurium, r²SCAN's split-off energies were typically 5% under the measured ones (in Carrier and Wei, arXiv:cond-mat/0403409), while its gaps are usually too narrow, and its spin splittings have had only one test against measurement (Sakano et al., arXiv:1205.3005)."}, "notes": ["The bands, and so the gap, were made self-consistent with spin–orbit coupling, with no atom moved.", "The crystal has an inversion, which with time reversal keeps every level twofold, so no band's spins are split.", "Coordinates of k are in the reciprocal axes of the conventional cell.", "The remaining notes are on the crystal's structure and ground state.", "The measured crystal that matches it was made under high pressure, and may be only metastable at normal pressure.", "The gap in r²SCAN is typically 20 to 30% too narrow, by our tests."], "values": {"r²SCAN_gap_without_the_coupling_eV": 3.49, "r²SCAN_gap_with_the_coupling_eV": 3.49, "valence_top_at": "near k = (0.83, 0.42, −0.75)", "conduction_bottom_at": "near k = (0.62, 0, −0.5)", "valence_spin_splitting_meV": 0, "valence_spin_splitting_coefficient_α_eV_Å": 0, "conduction_spin_splitting_meV": 0, "conduction_spin_splitting_coefficient_α_eV_Å": 0}, "structure": {"cell": {"a": 18.14, "b": 5.618, "c": 11.549, "beta": 128.45}, "sites": [["Sr", "4i", 0.1443, 0, 0.4064], ["Sr", "4i", 0.1598, 0, 0.9018], ["Sr", "4i", 0.3512, 0, 0.8455], ["Mg", "2a", 0, 0, 0], ["Mg", "4h", 0, 0.2441, 0.5], ["Mg", "4i", 0.2783, 0, 0.2901], ["Mg", "4i", 0.4844, 0, 0.2207], ["H", "4i", 0.0931, 0, 0.5771], ["H", "4i", 0.1291, 0, 0.1684], ["H", "4i", 0.3503, 0, 0.0763], ["H", "4i", 0.3849, 0, 0.6708], ["H", "4i", 0.4122, 0, 0.4231], ["H", "8j", 0.0124, 0.2264, 0.6789], ["H", "8j", 0.0263, 0.2535, 0.9162], ["H", "8j", 0.2452, 0.2588, 0.6193], ["H", "8j", 0.2483, 0.2662, 0.8537]], "relaxed_in": "r²SCAN", "starting_structure": "a calculated one from the Materials Project"}, "ground_state": {"method": "r²SCAN", "program": "dft", "energy_above_hull_meV_per_atom": 3, "magnetic_order": "none"}, "notes_on_the_results": {"notes": ["Without the coupling, neither edge is a threefold level that lies clear of the other bands, so no split-off energy is given."]}, "run_times": {"this_property": ["r²SCAN+SOC single point with band energies (39 atoms, 24 k-points, with a search for the band edges over many further k-points): 25 s on 16 vCPUs (AMD EPYC)."]}}